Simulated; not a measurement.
{"formula": "FeNiCu", "space_group": "Imm2", "property": "orbital make-up of the electronic states", "method": {"name": "r²SCAN, with Löwdin's projections of the states", "program": "our DFT code", "known_error": "In our tests on 61 crystals, our DFT code and VASP agreed within 0.05 eV on a centre and 1 point on a share nine times in ten, but another choice of orbitals often changes a share by 10 to 60% of itself, and typically moves a centre by 0.1 eV, or by 0.3 for an early metal's d and 0.7 for a metal's p."}, "notes": ["Our DFT code projects the states on free atoms' orbitals, made orthogonal by Löwdin's method, and our own script averages over energy, so counts and shares are approximate.", "A shell's centre is the mean energy of the middle 80% of its filled states, over all its element's atoms, and its marks are the means around their 10% and 90% points. Its count includes its share of the bonds, so a formally empty shell has one too.", "Energies are from the Fermi level, and states are counted down to −12 eV. A shell may have gaps between its marks, so its centre is a mean and needn't be a level. Weight in a distant band can pull a mark far out, and the centre too.", "Densities of states are of both spins, and are converged to about 5%, except beside narrow peaks and in dips. Those at the Fermi level are averaged over about 0.1 eV, so beside a steep edge they take in its tail.", "The rest of the states lies in shells that aren't named, such as most elements' outer s, or in no orbital, as between the atoms. Most metals' empty p shells aren't projected on, so their neighbours' counts and shares take in part of that weight.", "The remaining notes are on the crystal's structure and ground state.", "r²SCAN puts the magnetic metals Cr, Fe and Co too low in energy beside many of their compounds, so one that has been made can seem unstable, most of all where that element is among its competing phases.", "r²SCAN can give a metal moments that are too large, or that the real one lacks, and can choose the wrong order."], "structure": {"cell": {"a": 2.523, "b": 3.546, "c": 7.561}, "sites": [["Fe", "2a", 0, 0, 0], ["Ni", "2a", 0, 0, 0.3362], ["Cu", "2a", 0, 0, 0.6709]], "relaxed_in": "r²SCAN", "starting_structure": "a calculated one from the Alexandria database"}, "values": {"filled_shells": {"Fe 3d": {"electrons_per_atom": 6.7, "centre_eV": -3.24, "lower_mark_eV": -5.2, "upper_mark_eV": -1.0}, "Ni 3d": {"electrons_per_atom": 8.9, "centre_eV": -2.14, "lower_mark_eV": -4.2, "upper_mark_eV": -0.9}, "Cu 3d": {"electrons_per_atom": 9.7, "centre_eV": -3.36, "lower_mark_eV": -4.8, "upper_mark_eV": -1.8}}, "states_at_the_fermi_level_per_eV_per_atom": 0.48, "mean_states_per_eV_per_atom_in_ranges_from_the_fermi_level": {"−1.5 to 0 eV": 1.12, "−0.3 to 0 eV": 0.51, "0 to 0.3 eV": 0.5, "0 to 1.5 eV": 0.76}, "shares_at_the_fermi_level_percent": {"Fe 3d": 39, "Ni 3d": 29, "Cu 3d": 7, "the rest": 25}, "states_at_the_fermi_level_per_eV_per_atom_of_its_element": {"Fe 3d": 0.57, "Ni 3d": 0.42, "Cu 3d": 0.1}}, "ground_state": {"method": "r²SCAN", "program": "our DFT code", "energy_above_hull_meV_per_atom": 69, "magnetic_order": "ferromagnetic"}, "notes_on_the_results": {"notes": ["Within 1.5 eV of the Fermi level the density of states, per eV and atom and averaged over about 0.1 eV, is highest (2.96) at the lower end of that range. Within 1.5 eV of the Fermi level it is lowest (0.48) at the Fermi level."]}, "run_times": {"this_property": ["Our DFT code, r²SCAN single point with density of states (3 atoms, 15×15×15 k-mesh, 27×27×27 k-mesh for the density of states, spin-polarised): 87 s on 16 vCPUs (Intel Xeon)."]}}